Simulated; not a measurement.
{"formula": "C6H8Cl2O4Pb2", "space_group": "P2_1/c", "property": "orbital make-up of the electronic states", "method": {"name": "r²SCAN+rVV10, with Löwdin's projections of the states", "program": "our DFT code", "known_error": "In our tests on 61 crystals, our DFT code and VASP agreed within 0.05 eV on a centre and 1 point on a share nine times in ten, but another choice of orbitals often changes a share by 10 to 60% of itself, and typically moves a centre by 0.1 eV, or by 0.3 for an early metal's d and 0.7 for a metal's p."}, "notes": ["Our DFT code projects the states on free atoms' orbitals, made orthogonal by Löwdin's method, and our own script averages over energy, so counts and shares are approximate.", "A shell's centre is the mean energy of the middle 80% of its filled states, over all its element's atoms, and its marks are the means around their 10% and 90% points. Its count includes its share of the bonds, so a formally empty shell has one too.", "What a shell has below the lowest energy that is counted, as in the 2s bands of N, O and F, is left out, so its count can be short.", "Energies are from the valence-band top, and states are counted down to −12 eV, or −17 for Pb 6s. A shell may have gaps between its marks, so its centre is a mean and needn't be a level. Weight in a distant band can pull a mark far out, and the centre too.", "The shares of the highest filled and the lowest empty state are means over any states that are degenerate with them. Those within 0.3 eV can differ, since a flatter band nearby can outweigh that state.", "The rest of the states lies in shells that aren't named, such as most elements' outer s, or in no orbital, as between the atoms.", "These states are calculated without spin–orbit coupling, which would split Pb 6p.", "The remaining notes are on the crystal's structure and ground state.", "The gap in r²SCAN+rVV10 is typically 20 to 30% too narrow, by our tests.", "With spin–orbit coupling a gap in r²SCAN+rVV10 is usually too narrow, so it needn't be nearer the real one than the gap without."], "values": {"filled_shells": {"Pb 6s": {"electrons_per_atom": 2.0, "centre_eV": -5.44, "lower_mark_eV": -8.0, "upper_mark_eV": -0.5}, "Pb 6p": {"electrons_per_atom": 0.9, "centre_eV": -2.96, "lower_mark_eV": -6.6, "upper_mark_eV": -1.3}, "H 1s": {"electrons_per_atom": 0.7, "centre_eV": -4.72, "lower_mark_eV": -9.7, "upper_mark_eV": -2.1}, "C 2p": {"electrons_per_atom": 2.7, "centre_eV": -4.75, "lower_mark_eV": -8.5, "upper_mark_eV": -2.0}, "O 2p": {"electrons_per_atom": 4.7, "centre_eV": -3.2, "lower_mark_eV": -7.2, "upper_mark_eV": -0.7}, "Cl 3p": {"electrons_per_atom": 5.5, "centre_eV": -1.63, "lower_mark_eV": -3.3, "upper_mark_eV": -0.5}}, "shares_within_0.3_eV_of_the_valence_band_top_percent": {"Cl 3p": 39, "O 2p": 34, "Pb 6s": 18, "C 2p": 6, "Pb 6p": 1, "the rest": 2}, "shares_within_0.3_eV_of_the_conduction_band_bottom_percent": {"Pb 6p": 60, "C 2p": 17, "O 2p": 7, "Cl 3p": 4, "H 1s": 2, "the rest": 10}, "shares_of_the_highest_filled_state_percent": {"Cl 3p": 37, "O 2p": 34, "Pb 6s": 21, "C 2p": 6, "Pb 6p": 1, "the rest": 2}, "shares_of_the_lowest_empty_state_percent": {"Pb 6p": 81, "Cl 3p": 3, "C 2p": 2, "O 2p": 1, "H 1s": 1, "the rest": 12}}, "structure": {"cell": {"a": 4.166, "b": 27.724, "c": 5.542, "beta": 129.88}, "sites": [["Pb", "4e", -0.026, 0.1751, 0.1742], ["H", "4e", 0.0305, 0.5412, 0.1987], ["H", "4e", 0.1396, 0.5397, 0.7013], ["H", "4e", 0.2511, 0.0701, 0.8261], ["H", "4e", 0.4563, 0.5141, 0.2602], ["C", "4e", 0.0728, 0.5576, 0.8408], ["C", "4e", 0.1257, 0.5231, 0.0775], ["C", "4e", 0.3364, 0.6025, 0.9782], ["O", "4e", 0.4506, 0.6219, 0.8367], ["O", "4e", 0.4482, 0.6195, 0.2349], ["Cl", "4e", 0.0877, 0.2133, 0.7309]], "relaxed_in": "r²SCAN+rVV10", "starting_structure": "a measured one from the Crystallography Open Database"}, "ground_state": {"method": "r²SCAN+rVV10", "program": "our DFT code", "energy_above_hull_meV_per_atom": 83, "magnetic_order": "none"}, "run_times": {"this_property": ["Our DFT code, r²SCAN+rVV10 single point with density of states (44 atoms, 108 k-points, 546-point k-mesh for the density of states): 2.5 min on 16 vCPUs (AMD EPYC)."]}}